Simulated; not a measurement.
{"formula": "ZrNb5", "space_group": "Cmmm", "property": "orbital make-up of the electronic states", "method": {"name": "r²SCAN, with Löwdin's projections of the states", "program": "our DFT code", "known_error": "In our tests on 61 crystals, our DFT code and VASP agreed within 0.05 eV on a centre and 1 point on a share nine times in ten, but another choice of orbitals often changes a share by 10 to 60% of itself, and typically moves a centre by 0.1 eV, or by 0.3 for an early metal's d and 0.7 for a metal's p."}, "notes": ["Our DFT code projects the states on free atoms' orbitals, made orthogonal by Löwdin's method, and our own script averages over energy, so counts and shares are approximate.", "A shell's centre is the mean energy of the middle 80% of its filled states, over all its element's atoms, and its marks are the means around their 10% and 90% points. Its count includes its share of the bonds, so a formally empty shell has one too.", "Energies are from the Fermi level, and states are counted down to −17 eV. A shell may have gaps between its marks, so its centre is a mean and needn't be a level. Weight in a distant band can pull a mark far out, and the centre too.", "Densities of states are of both spins, and are converged to about 5%, except beside narrow peaks and in dips. Those at the Fermi level are averaged over about 0.1 eV, so beside a steep edge they take in its tail.", "The rest of the states lies in shells that aren't named, such as most elements' outer s, or in no orbital, as between the atoms. Most metals' empty p shells aren't projected on, so their neighbours' counts and shares take in part of that weight."], "values": {"filled_shells": {"Zr 4d": {"electrons_per_atom": 3.1, "centre_eV": -1.6, "lower_mark_eV": -3.2, "upper_mark_eV": -0.2}, "Nb 4d": {"electrons_per_atom": 4.3, "centre_eV": -1.59, "lower_mark_eV": -3.1, "upper_mark_eV": -0.3}}, "states_at_the_fermi_level_per_eV_per_atom": 1.52, "mean_states_per_eV_per_atom_in_ranges_from_the_fermi_level": {"−1.5 to 0 eV": 1.57, "−0.3 to 0 eV": 1.66, "0 to 0.3 eV": 1.32, "0 to 1.5 eV": 0.73}, "shares_at_the_fermi_level_percent": {"Nb 4d": 70, "Zr 4d": 14, "the rest": 15}, "states_at_the_fermi_level_per_eV_per_atom_of_its_element": {"Zr 4d": 1.32, "Nb 4d": 1.28}}, "structure": {"cell": {"a": 4.725, "b": 10.081, "c": 4.722}, "sites": [["Zr", "2a", 0, 0, 0], ["Nb", "2c", 0.5, 0, 0.5], ["Nb", "4i", 0, 0.327, 0], ["Nb", "4j", 0, 0.1745, 0.5]], "relaxed_in": "r²SCAN", "starting_structure": "a calculated one from the Alexandria database"}, "ground_state": {"method": "r²SCAN", "program": "our DFT code", "energy_above_hull_meV_per_atom": 54, "magnetic_order": "none"}, "notes_on_the_results": {"notes": ["Within 1.5 eV of the Fermi level the density of states, per eV and atom and averaged over about 0.1 eV, is highest (2.21) at −1.40 eV. It stays above half of that from −1.63 to +0.33 eV, which reaches beyond those 1.5 eV. Within 1.5 eV of the Fermi level it is lowest (0.39) at +1.10 eV."]}, "run_times": {"this_property": ["Our DFT code, r²SCAN single point with density of states (6 atoms, 8×8×8 k-mesh, 3,150-point k-mesh for the density of states): 22 s on 16 vCPUs (AMD EPYC)."]}}